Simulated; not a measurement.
{"formula": "CaZr2F10", "space_group": "C2/c", "property": "point defect", "of": {"defect": "F vacancy", "site_is_one_of": [["F", "4e", 0, 0.3245, 0.25], ["F", "4e", 0, 0.8101, 0.25], ["F", "8f", 0.1206, 0.2167, 0.0673], ["F", "8f", 0.1529, 0.3654, 0.5786], ["F", "8f", 0.1883, 0.0656, 0.0546], ["F", "8f", 0.2389, 0.4551, 0.2064]]}, "method": {"name": "HSE06 supercell at one k-point, with the atoms held where r²SCAN left them after a search in PBEsol, and corrected for its size", "program": "VASP 6.6.1, with our DFT code for the band gap and the permittivities, and pydefect 0.10.1 for the correction", "known_error": "Seven anion vacancies' levels were 0.5 eV from measured ones on average."}, "notes": ["The remaining notes are on the crystal's structure and ground state.", "The gap of a halide in r²SCAN is typically 25 to 35% too narrow, by our tests."], "caution": "Some of these results are doubtful; see the notes after them.", "values": {"host_band_gap_eV": 8.19, "stable_charges": [1, 0, -1], "transition_levels": [{"charges": "+1/0", "above_valence_band_eV": 6.95, "below_conduction_band_eV": 1.24}, {"charges": "0/-1", "above_valence_band_eV": 8.0, "below_conduction_band_eV": 0.19}]}, "structure": {"cell": {"a": 5.582, "b": 15.822, "c": 8.809, "beta": 106.37}, "sites": [["Ca", "4e", 0, 0.0709, 0.25], ["Zr", "8f", 0.1821, 0.3508, 0.0742], ["F", "4e", 0, 0.3245, 0.25], ["F", "4e", 0, 0.8101, 0.25], ["F", "8f", 0.1206, 0.2167, 0.0673], ["F", "8f", 0.1529, 0.3654, 0.5786], ["F", "8f", 0.1883, 0.0656, 0.0546], ["F", "8f", 0.2389, 0.4551, 0.2064]], "relaxed_in": "r²SCAN", "starting_structure": "a guess, made by putting other elements into another crystal's structure, and relaxing or resizing it with learned potentials"}, "ground_state": {"method": "r²SCAN", "program": "our DFT code", "energy_above_hull_meV_per_atom": 36, "magnetic_order": "none"}, "notes_on_the_results": {"notes": ["Charges from +1 to −1 were calculated, in a supercell of 78 atoms whose images lie 11.5 Å apart. There, at one mean-value k-point, away from Γ, VASP relaxed eight defect structures with PBEsol, and then, with r²SCAN, the best at each charge that the defect held. A relaxation stops, often at its first step in the second functional, once it is predicted to gain under 4 meV more in the first or 8 meV in the second, and that gain is counted. One that runs out of steps may have up to 50 meV left. The size correction (after Kumagai and Oba) uses a static permittivity taken as 7.8 to 9.6 by axis. In our DFT code's perturbation theory with r²SCAN a polar vibration is too near zero in frequency to fix the permittivity, and that vibration is taken as real and very soft. Of the six sites that F has, only three were calculated.", "VASP then ran HSE06 on three of the defect's structures and on the perfect cell, with the atoms held. Those are the states that were stable in r²SCAN or might become so, and the hybrid hasn't tested any other charge. The valence-band top is the perfect cell's highest level, moved by r²SCAN's step from its k-point to the true top, and the gap of 8.2 eV is HSE06's by our DFT code.", "As the Fermi level rises through the gap, the defect's charge goes from +1 to 0, then −1. (+1/0) lies 6.95 eV above the valence-band top and 1.24 eV below the conduction-band bottom. (0/−1) lies 8.00 eV above the valence-band top and 0.19 eV below the conduction-band bottom.", "Counting from the valence-band top, the study from r²SCAN's energies, in the same gap, has (+1/0) at 6.75 eV; (0/−1) at 7.94 eV.", "At a charge of +1, its 2 nearest Zr (at first 2.12 Å away) move about 0.2 Å outwards, and its 4 nearest F (at first 2.55 Å away) move about 0.15 Å inwards. At a charge of 0, with one unpaired electron and 87% of the atoms' spin on two Zr, its 2 nearest Zr (at first 2.12 Å away) move about 0.05 Å inwards, and its 4 nearest F (at first 2.55 Å away) move about 0.05 Å inwards. At a charge of −1, its 2 nearest Zr (at first 2.12 Å away) move about 0.25 Å inwards, and its 4 nearest F (at first 2.55 Å away) move by under 0.05 Å on average.", "It didn't settle on every site, so a lower one may have been missed.", "HSE06 often makes so wide a gap too narrow, by a few tenths of an eV or, in the widest, by over 2 eV, so levels may lie further from one edge or both than is given, and one just inside the true gap may be missed."]}, "run_times": {"this_property": ["Our DFT code, r²SCAN single point (26 atoms, 24 k-points): 12 s on 4 vCPUs (AMD EPYC).", "Our DFT code, HSE06 single point with band energies (26 atoms, 20 k-points, bands at 1 k-point): 99 s on 16 vCPUs (AMD EPYC).", "Our DFT code, r²SCAN single point with band energies (26 atoms, 60 k-points, bands at 4 k-points): 10 s on 16 vCPUs (AMD EPYC).", "Our DFT code, r²SCAN DFPT Γ-point phonons, permittivity and Born charges with their ground state (26 atoms, 24 k-points, further k-points of its own for the field's response): 54 s on 16 vCPUs (AMD EPYC).", "pydefect, finite-size charge corrections, 9 runs: 2 to 4 s each on 4 vCPUs, summing to 21 s.", "Its runs, timed or not, include those on the perfect crystal, and the semilocal search for the defect's structures."]}}